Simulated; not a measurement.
{"formula": "In3Ga8Sn3", "space_group": "Immm", "property": "orbital make-up of the electronic states", "method": {"name": "r²SCAN, with Löwdin's projections of the states", "program": "our DFT code", "known_error": "In our tests on 61 crystals, our DFT code and VASP agreed within 0.05 eV on a centre and 1 point on a share nine times in ten, but another choice of orbitals often changes a share by 10 to 60% of itself, and typically moves a centre by 0.1 eV, or by 0.3 for an early metal's d and 0.7 for a metal's p."}, "notes": ["Our DFT code projects the states on free atoms' orbitals, made orthogonal by Löwdin's method, and our own script averages over energy, so counts and shares are approximate.", "A shell's centre is the mean energy of the middle 80% of its filled states, over all its element's atoms, and its marks are the means around their 10% and 90% points. Its count includes its share of the bonds, so a formally empty shell has one too.", "Energies are from the Fermi level, and states are counted down to −17 eV. A shell may have gaps between its marks, so its centre is a mean and needn't be a level. Weight in a distant band can pull a mark far out, and the centre too.", "Densities of states are of both spins, and are converged to about 5%, except beside narrow peaks and in dips. Those at the Fermi level are averaged over about 0.1 eV, so beside a steep edge they take in its tail.", "The rest of the states lies in shells that aren't named, such as most elements' outer s, or in no orbital, as between the atoms.", "These states are calculated without spin–orbit coupling, which would split In 5p and Sn 5p.", "The remaining notes are on the crystal's structure and ground state.", "r²SCAN puts grey tin, the reference for Sn, about 0.1 eV per atom too far below white tin, the metal (against the real difference in Mehl et al., arXiv:2010.07168). So a metal's formation energy can be about 0.1 eV too high for each Sn atom, as our fit to measured intermetallics also finds, with a wide scatter. That changes its energy above the hull only where elemental Sn is a competing phase."], "structure": {"cell": {"a": 4.305, "b": 11.414, "c": 12.811}, "sites": [["In", "2a", 0, 0, 0], ["In", "4i", 0, 0, 0.3139], ["Ga", "8l", 0, 0.2488, 0.1607], ["Ga", "8l", 0, 0.3891, 0.326], ["Sn", "2d", 0.5, 0, 0.5], ["Sn", "4h", 0, 0.219, 0.5]], "relaxed_in": "r²SCAN", "starting_structure": "a calculated one from the Alexandria database"}, "values": {"filled_shells": {"In 5s": {"electrons_per_atom": 1.4, "centre_eV": -4.08, "lower_mark_eV": -7.9, "upper_mark_eV": -1.0}, "In 5p": {"electrons_per_atom": 1.4, "centre_eV": -3.99, "lower_mark_eV": -9.5, "upper_mark_eV": -0.5}, "Ga 4s": {"electrons_per_atom": 1.2, "centre_eV": -5.87, "lower_mark_eV": -10.0, "upper_mark_eV": -1.5}, "Ga 4p": {"electrons_per_atom": 2.0, "centre_eV": -4.04, "lower_mark_eV": -8.9, "upper_mark_eV": -0.7}, "Sn 5s": {"electrons_per_atom": 1.5, "centre_eV": -6.54, "lower_mark_eV": -10.0, "upper_mark_eV": -1.8}, "Sn 5p": {"electrons_per_atom": 2.3, "centre_eV": -3.37, "lower_mark_eV": -8.0, "upper_mark_eV": -0.6}}, "states_at_the_fermi_level_per_eV_per_atom": 0.41, "mean_states_per_eV_per_atom_in_ranges_from_the_fermi_level": {"−1.5 to 0 eV": 0.39, "−0.3 to 0 eV": 0.42, "0 to 0.3 eV": 0.4, "0 to 1.5 eV": 0.42}, "shares_at_the_fermi_level_percent": {"Ga 4p": 36, "Sn 5p": 20, "In 5p": 15, "Ga 4s": 14, "In 5s": 7, "Sn 5s": 5, "the rest": 3}, "states_at_the_fermi_level_per_eV_per_atom_of_its_element": {"In 5s": 0.13, "In 5p": 0.28, "Ga 4s": 0.1, "Ga 4p": 0.26, "Sn 5s": 0.09, "Sn 5p": 0.38}}, "ground_state": {"method": "r²SCAN", "program": "our DFT code", "energy_above_hull_meV_per_atom": 117, "magnetic_order": "none"}, "notes_on_the_results": {"notes": ["Within 1.5 eV of the Fermi level the density of states, per eV and atom and averaged over about 0.1 eV, is highest (0.46) at +1.15 eV. Within 1.5 eV of the Fermi level it is lowest (0.35) at −0.80 eV."]}, "run_times": {"this_property": ["Our DFT code, r²SCAN single point with density of states (14 atoms, 9×9×9 k-mesh, 16×16×16 k-mesh for the density of states): 3.5 min on 16 vCPUs (Intel Xeon)."]}}